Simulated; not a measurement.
{"formula": "La2Ir3AgGa4", "space_group": "P-4m2", "property": "orbital make-up of the electronic states", "method": {"name": "r²SCAN, with Löwdin's projections of the states", "program": "our DFT code", "known_error": "In our tests on 61 crystals, our DFT code and VASP agreed within 0.05 eV on a centre and 1 point on a share nine times in ten, but another choice of orbitals often changes a share by 10 to 60% of itself, and typically moves a centre by 0.1 eV, or by 0.3 for an early metal's d and 0.7 for a metal's p."}, "notes": ["Our DFT code projects the states on free atoms' orbitals, made orthogonal by Löwdin's method, and our own script averages over energy, so counts and shares are approximate.", "A shell's centre is the mean energy of the middle 80% of its filled states, over all its element's atoms, and its marks are the means around their 10% and 90% points. Its count includes its share of the bonds, so a formally empty shell has one too.", "Energies are from the Fermi level, and states are counted down to −12 eV, or −17 for La 5d, Ga 4s and Ga 4p. A shell may have gaps between its marks, so its centre is a mean and needn't be a level. Weight in a distant band can pull a mark far out, and the centre too.", "Densities of states are of both spins, and are converged to about 5%, except beside narrow peaks and in dips. Those at the Fermi level are averaged over about 0.1 eV, so beside a steep edge they take in its tail.", "The rest of the states lies in shells that aren't named, such as most elements' outer s, or in no orbital, as between the atoms. Most metals' empty p shells aren't projected on, so their neighbours' counts and shares take in part of that weight.", "The d shell of La is wide enough to take in part of the neighbours' states, so its weight in the filled states and at the Fermi level can be too high.", "The f shell of La is empty in the free atom, so its count is mixed in from other states, and its weight in the filled states and at the Fermi level depends much on the projection.", "These states are calculated without spin–orbit coupling, which would split Ir 5d."], "structure": {"cell": {"a": 4.322, "c": 10.384}, "sites": [["La", "2g", 0, 0.5, 0.2554], ["Ir", "1a", 0, 0, 0], ["Ir", "2g", 0, 0.5, 0.6292], ["Ag", "1b", 0.5, 0.5, 0], ["Ga", "1c", 0.5, 0.5, 0.5], ["Ga", "1d", 0, 0, 0.5], ["Ga", "2g", 0, 0.5, 0.8694]], "relaxed_in": "r²SCAN", "starting_structure": "a calculated one from the Alexandria database"}, "values": {"filled_shells": {"La 5d": {"electrons_per_atom": 2.0, "centre_eV": -2.85, "lower_mark_eV": -7.1, "upper_mark_eV": -0.3}, "La 4f": {"electrons_per_atom": 0.2, "centre_eV": -1.88, "lower_mark_eV": -4.6, "upper_mark_eV": -0.2}, "Ir 5d": {"electrons_per_atom": 8.1, "centre_eV": -2.57, "lower_mark_eV": -4.4, "upper_mark_eV": -1.2}, "Ag 4d": {"electrons_per_atom": 9.7, "centre_eV": -5.66, "lower_mark_eV": -6.6, "upper_mark_eV": -4.3}, "Ga 4s": {"electrons_per_atom": 1.2, "centre_eV": -6.95, "lower_mark_eV": -8.8, "upper_mark_eV": -2.4}, "Ga 4p": {"electrons_per_atom": 2.1, "centre_eV": -3.22, "lower_mark_eV": -6.5, "upper_mark_eV": -0.5}}, "states_at_the_fermi_level_per_eV_per_atom": 0.8, "mean_states_per_eV_per_atom_in_ranges_from_the_fermi_level": {"−1.5 to 0 eV": 0.49, "−0.3 to 0 eV": 0.61, "0 to 0.3 eV": 0.8, "0 to 1.5 eV": 0.56}, "shares_at_the_fermi_level_percent": {"Ga 4p": 32, "Ir 5d": 27, "La 5d": 25, "La 4f": 3, "Ga 4s": 3, "Ag 4d": 2, "the rest": 7}, "states_at_the_fermi_level_per_eV_per_atom_of_its_element": {"La 5d": 1.0, "La 4f": 0.13, "Ir 5d": 0.72, "Ag 4d": 0.14, "Ga 4s": 0.065, "Ga 4p": 0.64}}, "ground_state": {"method": "r²SCAN", "program": "our DFT code", "energy_above_hull_meV_per_atom": 66, "magnetic_order": "none"}, "notes_on_the_results": {"notes": ["Within 1.5 eV of the Fermi level the density of states, per eV and atom and averaged over about 0.1 eV, is highest (0.84) at +0.05 eV. It stays above half of that from −0.88 to +1.13 eV. Within 1.5 eV of the Fermi level it is lowest (0.29) at −1.05 eV."]}, "run_times": {"this_property": ["Our DFT code, r²SCAN single point with density of states (10 atoms, 256 k-points, 1,575-point k-mesh for the density of states): 33 s on 16 vCPUs (AMD EPYC)."]}}